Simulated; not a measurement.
{"material": "amorphous SiO₂/largely crystalline HfO₂ with an oxide layer of 50% Dy and 50% Ra, at 3.6×10¹⁴ cations/cm²", "family": "thinner and thicker dipole layers between amorphous silica and largely crystalline hafnia", "design": {"dopant": "Ra", "codopant": "Dy", "share": 50, "cations": 4}, "added_cations_1e14_per_cm2": {"Dy": 1.81, "Ra": 1.81}, "method": "Learned potentials made this structure. NEP89 quenched the two films, and PET-MAD relaxed them, and then, with every mass set to 25 u, melted the middle of the stack at 5000 K, held it at 3200 K for 4.5 ps, cooled it to 1400 K in 9 ps and then to 100 K, and relaxed it. r²SCAN in our DFT code at 500 eV (PAW, Γ point, dipole correction) then relaxed it for up to 12 steps, towards 0.12 eV/Å. Atoms tagged 0 stayed where the potentials put them, and those tagged 2 moved as one body. The undoped stacks' and crystalline oxides' values were calculated beforehand in our DFT code, with the same PAW files. A threshold shift is the vacuum step of a blank, which is the same stack with a layer of HfO₂, less this stack's. The learned potential is poor for open 4f shells, so it melted Y in place of Dy, and only the DFT relaxation tells the two apart. There Dy is trivalent, with its 4f electrons held in the core, so their levels are left out of the gap. The blank's layer has as many cations as this one. What HSE06 adds to the blank is taken from a blank with eight. No cell was tested for whether bonds still join the silica to the hafnia.", "check_against_measurements": "At this dose the method failed its check. With La, Al and Y, mean shifts from the blank were 0.165 V off, where predicting no shift gives 0.166, though the three came out in the measured order. From the stack with no layer, which wasn't the check's zero, they were 0.05 V off. The measured values were interpolated or scaled from other doses, and the other elements and quantities are unchecked at this one. Measured with Dy alone, in other stacks: about −0.25 V from a 1 nm cap, of which an unknown share reached the interface (Van Elshocht et al., Journal of Vacuum Science and Technology B 27, 209, 2009). No measured shift was compared for Ra.", "limits": "There is no silicon channel, gate metal or fixed charge, and the layer was put at the interface by hand. The potentials have no explicit long-range electrostatics. PET-MAD's energies favour large dipoles more than r²SCAN's do, so it probably exaggerates differences between layers. The slab's free faces can set its gap. The melt's height is fixed by an assumed volume for each oxide, which the added thickness mostly repeats.", "note": "This is one small glass. Its step scatters from glass to glass by 0.6 to 1.2 V, depending on the layer, so only the mean of many is a prediction. A state's shares are as our DFT code divides it among the atoms, and another division would give other shares.", "caution": "Some of these results are doubtful; see the notes after them.", "zero_of_the_shifts": "The blank only adds HfO₂ to HfO₂, which should shift nothing, yet its vacuum step lies 0.21 ± 0.05 V from that of the stack with no layer, for an unknown cause. So the zero of these shifts is unsure by about that much, and those from the blank were mostly more negative than the measured ones.", "threshold_shift_of_all_cells_V": {"mean": -0.518, "standard_error": 0.079, "cells": 128, "mean_from_the_stack_with_no_layer": -0.305}, "r2SCAN": {"vacuum_step_hafnia_less_silica_eV": -0.952, "slab_gap_eV": 4.425, "highest_filled_state_shares": {"O": 0.94, "Si": 0.0, "Hf": 0.04, "Dy": 0.0, "Ra": 0.02}, "lowest_empty_state_shares": {"O": 0.4, "Si": 0.0, "Hf": 0.6, "Dy": 0.0, "Ra": 0.0}, "threshold_shift_V": -0.916, "largest_force_left_eV_per_angstrom": 0.119, "dopants": {"Dy": {"effective_coordination_number": 5.11, "oxygen_bond_angstrom": 2.265, "share_of_its_oxygens_on_Si": 0.6, "share_of_its_oxygens_on_Hf": 0.5}, "Ra": {"effective_coordination_number": 6.03, "oxygen_bond_angstrom": 2.868, "share_of_its_oxygens_on_Si": 0.21, "share_of_its_oxygens_on_Hf": 0.79}}, "Si_O_Si_bridges": 45, "oxygens_on_one_Si": 6, "O_O_bonds": 0}, "structure_from_the_learned_potentials": {"cell_angstrom": [10.5, 10.5, 28.0], "elements": "O O O O Si O O Si Si Si O O Si O O O O Si Si O O O O O Si Si O Si O O O O O Si Si Si O Si Si Si Si O O O O O O Si O O O O O O O O O O Si Si Si O O Si O O Si O O O Si O O O Hf O O Hf O O O Hf O O Hf O Hf Hf O O O O Hf Hf Hf O O O Hf Hf O O O O O O O Hf Hf Hf Hf O O Hf Hf O O O O Hf O O Hf Hf O Hf O Hf O O O Hf O O O O O O Hf O O O O O Dy O O Ra O Ra Dy O O", "tags": "010010111110011101101110100110101000000001110010011010100001000001101110212112121222212221121112211222222211111112221111121121121212121222221211111111111", "positions_angstrom": [[6.782, 2.084, 7.373], [9.3, 8.071, 10.898], [2.41, 1.189, 8.17], [6.141, 0.869, 5.133], [1.236, 5.806, 11.83], [6.708, 7.78, 6.402], [4.718, 7.667, 11.836], [0.114, 0.882, 11.351], [9.682, 4.901, 9.505], [6.174, 8.39, 11.778], [2.958, 3.108, 12.093], [4.824, 8.987, 5.254], [7.979, 6.825, 6.82], [5.313, 2.167, 11.825], [4.742, 6.139, 9.721], [0.362, 5.394, 10.557], [10.348, 5.186, 8.055], [2.598, 0.284, 9.54], [8.262, 7.437, 9.769], [9.706, 1.882, 7.776], [1.556, 0.626, 10.703], [9.365, 8.329, 13.776], [8.378, 5.833, 9.895], [5.014, 4.557, 7.57], [5.388, 0.779, 10.982], [10.426, 5.354, 6.44], [1.465, 5.712, 5.988], [1.552, 3.045, 12.827], [2.282, 9.267, 9.1], [2.702, 5.34, 8.266], [9.166, 3.507, 10.05], [10.083, 3.88, 5.883], [0.364, 2.432, 11.888], [9.359, 0.531, 8.61], [7.016, 2.098, 5.76], [4.957, 0.007, 5.861], [5.346, 5.989, 5.312], [6.513, 0.741, 8.23], [1.21, 9.049, 7.894], [5.143, 7.518, 5.921], [9.977, 2.309, 6.229], [6.837, 8.024, 10.32], [10.197, 10.494, 12.589], [1.726, 2.207, 14.179], [9.336, 6.486, 5.944], [7.905, 10.429, 8.249], [4.0, 0.334, 10.322], [2.366, 6.455, 7.138], [0.948, 1.643, 5.894], [6.05, 10.053, 11.85], [6.316, 1.165, 9.749], [7.331, 5.355, 7.009], [0.784, 7.226, 12.451], [8.602, 1.874, 5.42], [4.116, 3.596, 9.857], [1.222, 7.476, 7.684], [6.362, 3.542, 5.36], [3.753, 7.246, 6.784], [2.174, 0.802, 6.574], [4.326, 6.219, 11.283], [5.979, 4.816, 6.29], [10.334, 9.829, 8.169], [5.356, 10.391, 7.459], [4.13, 4.898, 8.886], [1.809, 9.721, 6.546], [2.755, 5.983, 11.422], [4.383, 3.446, 11.462], [3.577, 0.885, 5.754], [9.475, 0.792, 10.201], [4.97, 4.877, 11.982], [9.659, 7.51, 12.428], [8.545, 7.534, 8.139], [7.603, 5.62, 21.04], [7.68, 7.174, 17.039], [2.352, 6.74, 21.337], [3.98, 7.148, 16.918], [9.232, 1.578, 19.144], [9.354, 1.488, 21.338], [9.504, 9.352, 18.438], [7.601, 8.147, 20.848], [9.605, 4.041, 18.462], [4.102, 4.156, 22.437], [4.093, 2.899, 20.854], [5.852, 8.112, 22.8], [2.351, 1.491, 21.338], [8.859, 2.209, 13.707], [5.854, 6.738, 21.332], [4.101, 9.405, 22.435], [2.354, 5.306, 22.867], [1.676, 9.192, 17.537], [6.584, 1.136, 14.475], [0.599, 8.146, 20.851], [7.706, 8.251, 18.746], [2.111, 2.871, 16.036], [3.97, 2.902, 18.657], [5.855, 5.304, 22.86], [0.6, 2.897, 20.856], [5.828, 2.114, 19.112], [5.725, 6.135, 17.288], [5.853, 1.489, 21.337], [9.353, 2.861, 22.808], [2.349, 8.113, 22.806], [5.852, 0.053, 22.863], [2.353, 0.055, 22.864], [4.101, 0.374, 21.045], [7.601, 2.896, 20.853], [5.956, 7.213, 19.102], [9.131, 5.679, 17.357], [7.664, 3.066, 18.729], [0.566, 2.61, 18.733], [2.552, 5.827, 17.383], [7.839, 2.244, 16.889], [7.197, 4.281, 13.473], [0.602, 9.402, 22.435], [7.603, 9.401, 22.434], [9.353, 0.051, 22.865], [4.367, 4.778, 18.026], [2.233, 6.857, 19.206], [5.967, 5.794, 15.364], [8.668, 0.375, 17.376], [9.283, 6.881, 19.187], [7.603, 0.372, 21.046], [7.525, 6.102, 14.231], [7.43, 2.764, 14.865], [9.351, 8.11, 22.803], [0.617, 8.042, 18.66], [1.996, 3.9, 18.123], [7.604, 4.155, 22.433], [8.79, 5.152, 15.482], [9.351, 5.304, 22.862], [9.131, 10.352, 15.584], [0.603, 4.153, 22.44], [2.39, 1.633, 19.266], [5.851, 2.864, 22.805], [0.978, 4.588, 12.923], [0.603, 0.37, 21.045], [0.604, 5.619, 21.046], [2.351, 2.863, 22.81], [9.354, 6.738, 21.333], [4.093, 8.149, 20.851], [3.725, 2.096, 16.846], [4.101, 5.622, 21.046], [0.572, 1.856, 16.898], [0.512, 6.569, 17.184], [9.013, 3.857, 12.179], [7.007, 9.942, 17.914], [8.961, 6.042, 12.627], [0.988, 9.548, 14.915], [6.95, 7.95, 13.103], [4.096, 9.424, 18.359], [8.18, 10.37, 13.645], [2.316, 4.766, 15.696], [7.188, 4.8, 17.992]]}, "structure_after_r2SCAN": {"cell_angstrom": [10.5, 10.5, 28.0], "elements": "O O O O Si O O Si Si Si O O Si O O O O Si Si O O O O O Si Si O Si O O O O O Si Si Si O Si Si Si Si O O O O O O Si O O O O O O O O O O Si Si Si O O Si O O Si O O O Si O O O Hf O O Hf O O O Hf O O Hf O Hf Hf O O O O Hf Hf Hf O O O Hf Hf O O O O O O O Hf Hf Hf Hf O O Hf Hf O O O O Hf O O Hf Hf O Hf O Hf O O O Hf O O O O O O Hf O O O O O Dy O O Ra O Ra Dy O O", "tags": "010010111110011101101110100110101000000001110010011010100001000001101110212112121222212221121112211222222211111112221111121121121212121222221211111111111", "positions_angstrom": [[6.782, 2.084, 7.373], [9.26, 8.146, 10.868], [2.41, 1.189, 8.17], [6.141, 0.869, 5.133], [1.175, 5.954, 11.786], [6.708, 7.78, 6.402], [4.698, 7.729, 11.793], [0.058, 0.951, 11.369], [9.662, 4.955, 9.508], [6.134, 8.495, 11.718], [2.876, 3.141, 12.098], [4.824, 8.987, 5.254], [7.979, 6.825, 6.82], [5.26, 2.234, 11.822], [4.732, 6.146, 9.717], [0.335, 5.557, 10.494], [10.348, 5.186, 8.055], [2.547, 0.316, 9.556], [8.233, 7.474, 9.764], [9.706, 1.882, 7.776], [1.489, 0.718, 10.676], [9.262, 8.4, 13.785], [8.331, 5.865, 9.889], [5.014, 4.557, 7.57], [5.331, 0.856, 10.964], [10.426, 5.354, 6.44], [1.465, 5.712, 5.988], [1.468, 3.182, 12.84], [2.252, 9.29, 9.123], [2.702, 5.34, 8.266], [9.181, 3.568, 10.093], [10.083, 3.88, 5.883], [0.291, 2.494, 11.949], [9.359, 0.531, 8.61], [7.016, 2.098, 5.76], [4.957, 0.007, 5.861], [5.346, 5.989, 5.312], [6.513, 0.741, 8.23], [1.21, 9.049, 7.894], [5.143, 7.518, 5.921], [9.977, 2.309, 6.229], [6.802, 8.084, 10.274], [10.168, 10.553, 12.606], [1.621, 2.578, 14.301], [9.336, 6.486, 5.944], [7.905, 10.429, 8.249], [3.938, 0.384, 10.345], [2.366, 6.455, 7.138], [0.948, 1.643, 5.894], [5.986, 10.134, 11.804], [6.255, 1.218, 9.72], [7.331, 5.355, 7.009], [0.719, 7.359, 12.435], [8.602, 1.874, 5.42], [4.067, 3.609, 9.862], [1.222, 7.476, 7.684], [6.362, 3.542, 5.36], [3.753, 7.246, 6.784], [2.174, 0.802, 6.574], [4.282, 6.279, 11.267], [5.979, 4.816, 6.29], [10.334, 9.829, 8.169], [5.356, 10.391, 7.459], [4.13, 4.898, 8.886], [1.809, 9.721, 6.546], [2.704, 6.105, 11.398], [4.299, 3.494, 11.472], [3.577, 0.885, 5.754], [9.441, 0.831, 10.197], [4.871, 4.928, 11.996], [9.589, 7.623, 12.417], [8.545, 7.534, 8.139], [7.412, 6.409, 21.035], [7.529, 7.869, 17.054], [2.16, 7.528, 21.332], [3.806, 7.805, 16.82], [9.066, 2.31, 19.165], [9.162, 2.277, 21.333], [9.396, 10.094, 18.616], [7.41, 8.935, 20.843], [9.4, 4.762, 18.495], [3.91, 4.945, 22.432], [3.902, 3.688, 20.849], [5.661, 8.901, 22.795], [2.16, 2.28, 21.333], [8.705, 2.336, 13.684], [5.662, 7.527, 21.327], [3.91, 10.194, 22.43], [2.163, 6.094, 22.862], [1.502, 9.905, 17.522], [6.477, 1.187, 14.507], [0.407, 8.935, 20.846], [7.554, 9.008, 18.726], [1.871, 3.496, 16.06], [3.773, 3.639, 18.661], [5.664, 6.093, 22.855], [0.409, 3.686, 20.851], [5.626, 2.826, 19.094], [5.573, 6.837, 17.266], [5.662, 2.277, 21.332], [9.161, 3.65, 22.803], [2.158, 8.902, 22.801], [5.661, 0.841, 22.858], [2.162, 0.843, 22.859], [3.91, 1.162, 21.04], [7.41, 3.685, 20.848], [5.781, 7.996, 19.054], [8.957, 6.39, 17.385], [7.477, 3.694, 18.663], [0.366, 3.37, 18.773], [2.39, 6.513, 17.374], [7.723, 2.791, 16.83], [7.118, 4.487, 13.584], [0.41, 10.19, 22.43], [7.411, 10.19, 22.428], [9.162, 0.84, 22.86], [4.192, 5.504, 18.033], [2.069, 7.567, 19.19], [5.895, 6.357, 15.376], [8.807, 1.018, 17.335], [9.118, 7.611, 19.184], [7.412, 1.16, 21.041], [7.459, 6.382, 14.224], [7.243, 2.871, 14.822], [9.16, 8.898, 22.798], [0.473, 8.756, 18.657], [1.809, 4.618, 18.132], [7.412, 4.943, 22.428], [8.796, 5.784, 15.531], [9.16, 6.092, 22.857], [9.228, 10.661, 15.642], [0.412, 4.942, 22.434], [2.199, 2.382, 19.27], [5.66, 3.653, 22.8], [0.894, 4.725, 12.857], [0.412, 1.159, 21.04], [0.413, 6.407, 21.041], [2.16, 3.652, 22.805], [9.163, 7.526, 21.328], [3.902, 8.937, 20.846], [3.529, 2.817, 16.858], [3.91, 6.411, 21.04], [0.284, 2.546, 16.96], [0.354, 7.318, 17.141], [8.937, 3.985, 12.21], [7.036, 10.694, 17.824], [8.888, 6.159, 12.581], [1.04, 9.407, 14.909], [6.911, 8.111, 13.046], [3.97, 10.232, 18.325], [8.214, 10.487, 13.776], [2.1, 5.393, 15.697], [7.004, 5.442, 17.95]]}, "notes_on_the_results": {"known_limit": "Where our DFT code holds a lanthanide's 4f shell in the core, it uses pslibrary's PAW files with an added f projector. That projector was set by agreement with VASP, so a repeat in VASP isn't wholly independent. "}, "run_times": ["melt and quench of 2 cells with the learned potential PET-MAD, 64 runs (153 atoms): 2,595 to 5,361 s each on 4 vCPUs (AMD EPYC, Intel Xeon).", "r²SCAN relaxation in our DFT code, 128 runs (153 atoms): 208 to 2,687 s each on 16 vCPUs (AMD EPYC, Intel Xeon).", "HSE06 single point in our DFT code, 4 runs (153 atoms): 413 to 945 s each on 16 vCPUs (AMD EPYC, Intel Xeon)."]}